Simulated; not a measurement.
{"material": "IrSn on N-terminated diamond(110)", "family": "contacts to diamond", "design": {"semiconductor": "diamond", "face": "(110)", "contact": "IrSn", "termination": "N"}, "name": "IrSn on N-terminated diamond(110)", "semiconductor": "diamond", "semiconductor_face": "(110)", "contact": "IrSn", "contact_structure": "relaxed from COD 1522618", "contact_space_group": "P6_3/mmc", "spin": "none, so any magnetic order is left out", "terminating_element": "N", "segregated_element": null, "method": "Periodic cells of alternating semiconductor and contact, each with two interfaces and its own orientation of the contact, which takes the strain. The learned potential PET-MAD chose each cell's endings and arrangement. Our DFT code then relaxed all but the semiconductor's middle in r²SCAN (PAW, 480 eV). A barrier joins r²SCAN's Fermi level to the bulk's HSE06 band edges through the electrostatic potential in that middle, with spin–orbit coupling in the valence edge. It and the interface energy are means of the cell's two interfaces. The interface energy is against the bulk semiconductor and the strained contact, whose strain energy is the learned potential's, at the chemical potentials given, which are in the middle of any range that is left free, and against the pure element for any added atoms. That with no reservoir has each cell at the potentials that favour it least, of those that the two crystals allow. A relaxation has settled once its forces are under 0.12 eV/Å and the next step promises under 0.03 eV, or once they are under 0.35 eV/Å and two steps have gained under 0.03 eV.", "check_against_measurements": {"summary": "This method failed its comparison with measurements on such contacts. Against published hole barriers of 38 contacts on bare or terminated diamond, it was 0.62 eV off (root mean square), and 0.31 eV too high on average. The difference between two contacts or terminations was 0.66 eV off, which ties with the 0.67 eV of predicting none. Compounds and interface energies are unchecked. That comparison came before terminated faces were made to keep their order, and a rerun of most of those cases was no better. The calculated gap is 5.30 eV, against a measured 5.47 (as quoted by Baumann and Nemanich, Journal of Applied Physics 83, 2072, 1998). So these values are this method's, and aren't known to be a real contact's.", "properties": {}}, "notes": ["with one cell, the barrier is that of the arrangement found, and another search could give a different one", "every interface is clean and at 0 K; the search lets the outer 3 to 4 Å of each crystal mix, which for a reactive metal can take up most or all of the contact, as that may be only 11 Å thick", "the search is short and can miss the lowest arrangement, and the barriers have no image lowering or band bending", "the k-mesh is shifted to leave out the zone's centre, so states at a band's very edge aren't sampled; a negative barrier means that the Fermi level lies in the band, and its size is rough", "VASP supplied the band edges' small steps from the k-mesh to the true extrema, and the spin–orbit shift", "each face has one terminating atom for each of its outer atoms, and the search favoured arrangements that keep that layer on it under the contact"], "electron_barrier_eV": 3.18, "hole_barrier_eV": 2.12, "hse06_band_gap_eV": 5.3, "interface_energy_J_per_m2": 6.03, "interface_energy_with_no_reservoir_J_per_m2": 6.22, "values_are": "means over the cells", "cells_without_a_result": 0, "barrier_standard_error_eV": 0.17, "barrier_standard_error_is": "from the 0.17 eV by which such a contact's cells usually scatter", "chemical_potentials_against_the_elements_eV": {"C": 0.0, "Ir": -0.32, "Sn": -0.32}, "cells": [{"contact_face": "(0001)", "contact_strains_percent": [3.1, -5.3], "area_angstrom2": 53.8, "formula": "C180Ir20N24Sn24", "electron_barrier_eV": 3.18, "hole_barrier_eV": 2.12, "interface_energy_J_per_m2": 6.03, "k_mesh": [4, 4, 1], "largest_force_eV_per_angstrom": 0.261, "relaxation_settled": true, "thickest_mixed_layer_angstrom": 0.0, "contact_atoms": 44, "contact_atoms_over_3.6_angstrom_from_the_semiconductors": 36, "structure_from_the_learned_potential": {"lattice_angstrom": [[0.0, 7.121, 0.0], [-7.553, 0.0, 0.0], [-0.01, -2.342, 38.462]], "species": ["Sn", "Sn", "Sn", "Sn", "Ir", "Ir", "Ir", "Ir", "Sn", "Sn", "Sn", "Sn", "N", "N", "N", "N", "N", "N", "N", "N", "N", "N", "N", "N", "C", "C", "C", "C", "C", "C", "C", "C", "C", "C", "C", "C", "C", "C", "C", "C", "C", "C", "C", "C", "C", "C", "C", "C", "C", "C", "C", "C", "C", "C", "C", "C", "C", "C", "C", "C", "C", "C", "C", "C", "C", "C", "C", "C", "C", "C", "C", "C", "C", "C", "C", "C", "C", "C", "C", "C", "C", "C", "C", "C", "C", "C", "C", "C", "C", "C", "C", "C", "C", "C", "C", "C", "C", "C", "C", "C", "C", "C", "C", "C", "C", "C", "C", "C", "C", "C", "C", "C", "C", "C", "C", "C", "C", "C", "C", "C", "C", "C", "C", "C", "C", "C", "C", "C", "C", "C", "C", "C", "C", "C", "C", "C", "C", "C", "C", "C", "C", "C", "C", "C", "C", "C", "C", "C", "C", "C", "C", "C", "C", "C", "C", "C", "C", "C", "C", "C", "C", "C", "C", "C", "C", "C", "C", "C", "C", "C", "C", "C", "C", "C", "C", "C", "C", "C", "C", "C", "C", "C", "C", "C", "C", "C", "C", "C", "C", "C", "C", "C", "C", "C", "C", "C", "C", "C", "C", "C", "C", "C", "C", "C", "N", "N", "N", "N", "N", "N", "N", "N", "N", "N", "N", "N", "Sn", "Sn", "Sn", "Sn", "Ir", "Ir", "Ir", "Ir", "Sn", "Sn", "Sn", "Sn", "Ir", "Ir", "Ir", "Ir", "Sn", "Sn", "Sn", "Sn", "Ir", "Ir", "Ir", "Ir", "Sn", "Sn", "Sn", "Sn", "Ir", "Ir", "Ir", "Ir"], "cartesian_positions_angstrom": [[-2.162, 2.853, -14.454], [-0.345, 6.414, -14.46], [-5.959, 2.9, -14.186], [-4.104, 6.459, -14.184], [-0.378, 1.527, -12.937], [-2.131, 5.092, -12.939], [-3.954, 1.69, -12.844], [-6.117, 5.25, -12.843], [-4.137, 4.117, -11.487], [-5.924, 0.553, -11.484], [-2.16, 0.21, -11.465], [-0.354, 3.768, -11.466], [-4.118, 5.133, -9.478], [-5.967, 1.576, -9.477], [-0.33, 2.865, -9.447], [-2.198, 6.417, -9.447], [-5.119, 6.09, -9.361], [-1.326, 1.905, -9.348], [-4.955, 2.525, -9.359], [-1.191, 5.469, -9.345], [-2.587, 2.666, -9.325], [-7.486, 6.238, -9.329], [-3.701, 1.748, -9.328], [-6.373, 5.317, -9.32], [-3.87, 4.406, -8.222], [-0.094, 3.596, -8.2], [-6.201, 0.847, -8.218], [-2.427, 0.039, -8.204], [-2.572, 3.596, -8.181], [-7.496, 0.036, -8.179], [-6.346, 4.401, -8.177], [-3.725, 0.85, -8.171], [-1.213, 0.961, -8.154], [-1.299, 4.526, -8.151], [-5.073, 3.484, -8.163], [-4.994, 7.046, -8.161], [-3.787, 5.321, -6.945], [-0.004, 2.681, -6.934], [-6.281, 1.771, -6.941], [-2.51, 6.239, -6.936], [-7.544, 6.256, -6.904], [-1.267, 5.367, -6.891], [-5.042, 2.643, -6.906], [-6.305, 5.311, -6.908], [-1.246, 1.807, -6.893], [-2.523, 2.69, -6.903], [-3.766, 1.754, -6.898], [-5.029, 6.205, -6.904], [-3.778, 4.446, -5.658], [0.007, 3.562, -5.655], [-5.038, 3.551, -5.654], [-2.525, -0.007, -5.656], [-6.296, 0.884, -5.662], [-1.253, 4.457, -5.646], [-1.264, 0.889, -5.649], [0.004, 0.005, -5.643], [-3.777, 0.879, -5.632], [-2.519, 3.565, -5.644], [-5.04, -0.012, -5.647], [-6.296, 4.451, -5.64], [-3.776, 5.339, -4.404], [-7.556, 2.663, -4.403], [-2.515, 6.224, -4.395], [-6.297, 1.776, -4.402], [-2.519, 2.669, -4.392], [-5.037, 2.665, -4.393], [-3.774, 1.783, -4.391], [-7.552, 6.23, -4.394], [-5.034, 6.228, -4.39], [-1.255, 5.336, -4.389], [-1.263, 1.776, -4.393], [-6.296, 5.34, -4.389], [0.0, 0.0, -3.147], [-1.259, 4.451, -3.147], [0.0, 3.561, -3.147], [-1.259, 0.89, -3.147], [-5.036, 0.0, -3.147], [-6.294, 4.451, -3.147], [-5.036, 3.561, -3.147], [-6.294, 0.89, -3.147], [-2.518, 0.0, -3.147], [-3.777, 4.451, -3.147], [-2.518, 3.561, -3.147], [-3.777, 0.89, -3.147], [-6.294, 1.78, -1.888], [0.0, 6.231, -1.888], [-6.294, 5.341, -1.888], [0.0, 2.67, -1.888], [-3.777, 1.78, -1.888], [-5.036, 6.231, -1.888], [-3.777, 5.341, -1.888], [-5.036, 2.67, -1.888], [-1.259, 1.78, -1.888], [-2.518, 6.231, -1.888], [-1.259, 5.341, -1.888], [-2.518, 2.67, -1.888], [-5.036, 3.561, -0.629], [-6.294, 0.89, -0.629], [-5.036, 0.0, -0.629], [-6.294, 4.451, -0.629], [-2.518, 3.561, -0.629], [-3.777, 0.89, -0.629], [-2.518, 0.0, -0.629], [-3.777, 4.451, -0.629], [0.0, 3.561, -0.629], [-1.259, 0.89, -0.629], [0.0, 0.0, -0.629], [-1.259, 4.451, -0.629], [-3.777, 5.341, 0.629], [-5.036, 2.67, 0.629], [-3.777, 1.78, 0.629], [-5.036, 6.231, 0.629], [-1.259, 5.341, 0.629], [-2.518, 2.67, 0.629], [-1.259, 1.78, 0.629], [-2.518, 6.231, 0.629], [-6.294, 5.341, 0.629], [-7.553, 2.67, 0.629], [-6.294, 1.78, 0.629], [-7.553, 6.231, 0.629], [-2.518, 0.0, 1.888], [-3.777, 4.451, 1.888], [-2.518, 3.561, 1.888], [-3.777, 0.89, 1.888], [0.0, 0.0, 1.888], [-1.259, 4.451, 1.888], [0.0, 3.561, 1.888], [-1.259, 0.89, 1.888], [-5.036, 0.0, 1.888], [-6.294, 4.451, 1.888], [-5.036, 3.561, 1.888], [-6.294, 0.89, 1.888], [-1.259, 1.78, 3.147], [-2.518, 6.231, 3.147], [-1.259, 5.341, 3.147], [-2.518, 2.67, 3.147], [-6.294, 1.78, 3.147], [-7.553, 6.231, 3.147], [-6.294, 5.341, 3.147], [-7.553, 2.67, 3.147], [-3.777, 1.78, 3.147], [-5.036, 6.231, 3.147], [-3.777, 5.341, 3.147], [-5.036, 2.67, 3.147], [-1.26, 4.451, 4.398], [-2.521, 3.557, 4.395], [-3.776, 0.896, 4.4], [0.0, 0.002, 4.398], [0.007, 3.564, 4.396], [-5.03, 3.562, 4.398], [-1.26, 0.893, 4.394], [-6.29, 4.456, 4.395], [-6.296, 0.891, 4.397], [-5.034, 0.003, 4.398], [-3.771, 4.458, 4.403], [-2.521, 0.004, 4.4], [-1.256, 5.342, 5.656], [-7.552, 6.235, 5.652], [-2.519, 2.672, 5.65], [-1.259, 1.783, 5.653], [-3.777, 1.779, 5.652], [-0.001, 2.674, 5.657], [-6.293, 1.782, 5.658], [-6.291, 5.341, 5.648], [-5.032, 2.667, 5.649], [-5.032, 6.232, 5.652], [-3.776, 5.344, 5.662], [-2.516, 6.235, 5.664], [-7.552, 0.011, 6.904], [-6.295, 4.442, 6.904], [-2.519, 3.566, 6.909], [-1.258, 0.897, 6.908], [-1.258, 4.457, 6.908], [-5.037, -0.006, 6.904], [-3.777, 0.886, 6.91], [-6.295, 0.885, 6.917], [-5.033, 3.554, 6.901], [-7.554, 3.568, 6.92], [-3.774, 4.448, 6.92], [-2.519, 7.131, 6.931], [-7.545, 6.257, 8.157], [-5.022, 6.206, 8.153], [-6.301, 5.326, 8.156], [-1.248, 1.81, 8.162], [-5.047, 2.646, 8.154], [-1.268, 5.37, 8.157], [-2.523, 2.693, 8.161], [-3.769, 1.768, 8.164], [-6.286, 1.775, 8.19], [-0.009, 2.679, 8.195], [-3.782, 5.336, 8.191], [-2.507, 6.238, 8.205], [-4.991, 7.053, 9.405], [-5.073, 3.488, 9.406], [-1.296, 4.53, 9.416], [-1.214, 0.961, 9.414], [-7.493, 0.04, 9.429], [-2.572, 3.601, 9.432], [-6.348, 4.415, 9.432], [-3.716, 0.857, 9.436], [-6.197, 0.856, 9.456], [-3.872, 4.416, 9.452], [-0.093, 3.6, 9.47], [-2.418, 0.041, 9.477], [-7.477, 6.251, 10.574], [-2.589, 2.689, 10.579], [-3.706, 1.78, 10.587], [-6.364, 5.336, 10.583], [-4.962, 2.548, 10.596], [-5.111, 6.107, 10.591], [-1.179, 5.483, 10.621], [-1.337, 1.92, 10.616], [-5.96, 1.594, 10.697], [-4.11, 5.156, 10.694], [-0.336, 2.876, 10.729], [-2.178, 6.434, 10.732], [-5.934, 0.681, 12.715], [-4.137, 4.239, 12.71], [-0.367, 3.884, 12.737], [-2.152, 0.326, 12.74], [-0.167, 6.316, 14.094], [-2.352, 2.756, 14.097], [-5.904, 2.921, 14.193], [-4.167, 6.476, 14.194], [-0.333, 1.554, 15.432], [-2.185, 5.114, 15.435], [-5.943, 5.155, 15.725], [-4.129, 1.593, 15.721], [-2.136, 2.853, 16.978], [-0.389, 6.414, 16.979], [-6.112, 2.812, 17.039], [-3.965, 6.375, 17.04], [-0.356, 4.167, 18.481], [-5.962, 0.477, 18.38], [-4.115, 4.039, 18.378], [-2.168, 0.608, 18.482], [-2.236, 2.88, 19.872], [-0.29, 6.44, 19.872], [-6.016, 2.786, 19.844], [-4.061, 6.345, 19.844], [-0.338, 1.624, 21.34], [-5.946, 5.065, 21.233], [-4.131, 1.504, 21.232], [-2.187, 5.184, 21.342], [-2.333, 2.846, 22.679], [-0.196, 6.408, 22.679], [-5.916, 2.815, 22.732], [-4.165, 6.376, 22.734]]}, "structure_relaxed_in_r2scan": {"lattice_angstrom": [[0.0, 7.121, 0.0], [-7.553, 0.0, 0.0], [-0.003, -2.371, 38.529]], "species": ["Sn", "Sn", "Sn", "Sn", "Ir", "Ir", "Ir", "Ir", "Sn", "Sn", "Sn", "Sn", "N", "N", "N", "N", "N", "N", "N", "N", "N", "N", "N", "N", "C", "C", "C", "C", "C", "C", "C", "C", "C", "C", "C", "C", "C", "C", "C", "C", "C", "C", "C", "C", "C", "C", "C", "C", "C", "C", "C", "C", "C", "C", "C", "C", "C", "C", "C", "C", "C", "C", "C", "C", "C", "C", "C", "C", "C", "C", "C", "C", "C", "C", "C", "C", "C", "C", "C", "C", "C", "C", "C", "C", "C", "C", "C", "C", "C", "C", "C", "C", "C", "C", "C", "C", "C", "C", "C", "C", "C", "C", "C", "C", "C", "C", "C", "C", "C", "C", "C", "C", "C", "C", "C", "C", "C", "C", "C", "C", "C", "C", "C", "C", "C", "C", "C", "C", "C", "C", "C", "C", "C", "C", "C", "C", "C", "C", "C", "C", "C", "C", "C", "C", "C", "C", "C", "C", "C", "C", "C", "C", "C", "C", "C", "C", "C", "C", "C", "C", "C", "C", "C", "C", "C", "C", "C", "C", "C", "C", "C", "C", "C", "C", "C", "C", "C", "C", "C", "C", "C", "C", "C", "C", "C", "C", "C", "C", "C", "C", "C", "C", "C", "C", "C", "C", "C", "C", "C", "C", "C", "C", "C", "C", "N", "N", "N", "N", "N", "N", "N", "N", "N", "N", "N", "N", "Sn", "Sn", "Sn", "Sn", "Ir", "Ir", "Ir", "Ir", "Sn", "Sn", "Sn", "Sn", "Ir", "Ir", "Ir", "Ir", "Sn", "Sn", "Sn", "Sn", "Ir", "Ir", "Ir", "Ir", "Sn", "Sn", "Sn", "Sn", "Ir", "Ir", "Ir", "Ir"], "cartesian_positions_angstrom": [[-2.178, 2.886, -14.427], [-0.335, 6.447, -14.429], [-5.971, 2.881, -14.224], [-4.096, 6.44, -14.224], [-0.38, 1.559, -12.967], [-2.132, 5.121, -12.967], [-3.984, 1.634, -12.903], [-6.085, 5.195, -12.903], [-4.115, 4.075, -11.503], [-5.951, 0.512, -11.503], [-2.175, 0.253, -11.479], [-0.339, 3.812, -11.48], [-4.118, 5.109, -9.498], [-5.953, 1.548, -9.502], [-0.341, 2.894, -9.481], [-2.176, 6.451, -9.482], [-5.103, 6.083, -9.393], [-1.324, 1.921, -9.376], [-4.97, 2.522, -9.389], [-1.189, 5.482, -9.376], [-2.594, 2.67, -9.327], [-7.476, 6.238, -9.332], [-3.712, 1.769, -9.314], [-6.362, 5.333, -9.322], [-3.879, 4.409, -8.238], [-0.102, 3.602, -8.229], [-6.186, 0.853, -8.239], [-2.414, 0.038, -8.229], [-2.571, 3.6, -8.19], [-7.495, 0.046, -8.194], [-6.35, 4.418, -8.186], [-3.723, 0.846, -8.185], [-1.216, 0.98, -8.172], [-1.302, 4.542, -8.172], [-5.084, 3.475, -8.179], [-4.992, 7.027, -8.176], [-3.784, 5.325, -6.954], [-0.009, 2.685, -6.954], [-6.286, 1.768, -6.954], [-2.51, 6.245, -6.951], [-7.546, 6.257, -6.92], [-1.272, 5.374, -6.91], [-5.049, 2.639, -6.918], [-6.306, 5.317, -6.906], [-1.244, 1.811, -6.908], [-2.527, 2.69, -6.912], [-3.771, 1.755, -6.913], [-5.023, 6.194, -6.912], [-3.777, 4.438, -5.678], [-0.001, 3.565, -5.678], [-5.043, 3.55, -5.665], [-2.521, 0.002, -5.672], [-6.294, 0.885, -5.678], [-1.261, 4.461, -5.662], [-1.258, 0.896, -5.661], [0.004, 0.004, -5.662], [-3.774, 0.886, -5.657], [-2.518, 3.562, -5.656], [-5.034, -0.01, -5.665], [-6.301, 4.449, -5.651], [-3.778, 5.337, -4.416], [-7.553, 2.673, -4.414], [-2.519, 6.228, -4.41], [-6.295, 1.779, -4.413], [-2.519, 2.67, -4.4], [-5.034, 2.668, -4.405], [-3.776, 1.777, -4.402], [-7.555, 6.235, -4.404], [-5.035, 6.23, -4.405], [-1.258, 5.342, -4.403], [-1.258, 1.783, -4.404], [-6.296, 5.344, -4.398], [0.0, 0.0, -3.147], [-1.259, 4.451, -3.147], [0.0, 3.561, -3.147], [-1.259, 0.89, -3.147], [-5.036, 0.0, -3.147], [-6.294, 4.451, -3.147], [-5.036, 3.561, -3.147], [-6.294, 0.89, -3.147], [-2.518, 0.0, -3.147], [-3.777, 4.451, -3.147], [-2.518, 3.561, -3.147], [-3.777, 0.89, -3.147], [-6.294, 1.78, -1.888], [0.0, 6.231, -1.888], [-6.294, 5.341, -1.888], [0.0, 2.67, -1.888], [-3.777, 1.78, -1.888], [-5.036, 6.231, -1.888], [-3.777, 5.341, -1.888], [-5.036, 2.67, -1.888], [-1.259, 1.78, -1.888], [-2.518, 6.231, -1.888], [-1.259, 5.341, -1.888], [-2.518, 2.67, -1.888], [-5.036, 3.561, -0.629], [-6.294, 0.89, -0.629], [-5.036, 0.0, -0.629], [-6.294, 4.451, -0.629], [-2.518, 3.561, -0.629], [-3.777, 0.89, -0.629], [-2.518, 0.0, -0.629], [-3.777, 4.451, -0.629], [0.0, 3.561, -0.629], [-1.259, 0.89, -0.629], [0.0, 0.0, -0.629], [-1.259, 4.451, -0.629], [-3.777, 5.341, 0.629], [-5.036, 2.67, 0.629], [-3.777, 1.78, 0.629], [-5.036, 6.231, 0.629], [-1.259, 5.341, 0.629], [-2.518, 2.67, 0.629], [-1.259, 1.78, 0.629], [-2.518, 6.231, 0.629], [-6.294, 5.341, 0.629], [-7.553, 2.67, 0.629], [-6.294, 1.78, 0.629], [-7.553, 6.231, 0.629], [-2.518, 0.0, 1.888], [-3.777, 4.451, 1.888], [-2.518, 3.561, 1.888], [-3.777, 0.89, 1.888], [0.0, 0.0, 1.888], [-1.259, 4.451, 1.888], [0.0, 3.561, 1.888], [-1.259, 0.89, 1.888], [-5.036, 0.0, 1.888], [-6.294, 4.451, 1.888], [-5.036, 3.561, 1.888], [-6.294, 0.89, 1.888], [-1.259, 1.78, 3.147], [-2.518, 6.231, 3.147], [-1.259, 5.341, 3.147], [-2.518, 2.67, 3.147], [-6.294, 1.78, 3.147], [-7.553, 6.231, 3.147], [-6.294, 5.341, 3.147], [-7.553, 2.67, 3.147], [-3.777, 1.78, 3.147], [-5.036, 6.231, 3.147], [-3.777, 5.341, 3.147], [-5.036, 2.67, 3.147], [-1.26, 4.448, 4.404], [-2.522, 3.563, 4.402], [-3.774, 0.889, 4.403], [0.003, 0.003, 4.404], [0.001, 3.56, 4.409], [-5.035, 3.559, 4.404], [-1.259, 0.889, 4.404], [-6.294, 4.448, 4.402], [-6.29, 0.889, 4.407], [-5.032, -0.002, 4.405], [-3.779, 4.452, 4.408], [-2.517, -0.001, 4.409], [-1.26, 5.34, 5.663], [-7.555, 6.232, 5.659], [-2.515, 2.668, 5.655], [-1.255, 1.78, 5.662], [-3.777, 1.779, 5.659], [0.001, 2.671, 5.673], [-6.296, 1.777, 5.67], [-6.294, 5.339, 5.658], [-5.038, 2.666, 5.66], [-5.034, 6.229, 5.662], [-3.776, 5.341, 5.671], [-2.517, 6.232, 5.674], [-7.548, 0.008, 6.912], [-6.298, 4.446, 6.915], [-2.524, 3.567, 6.907], [-1.258, 0.899, 6.922], [-1.262, 4.46, 6.924], [-5.033, -0.011, 6.921], [-3.774, 0.886, 6.916], [-6.292, 0.886, 6.935], [-5.038, 3.55, 6.917], [-7.554, 3.566, 6.937], [-3.779, 4.447, 6.932], [-2.52, 7.126, 6.938], [-7.544, 6.259, 8.167], [-5.024, 6.199, 8.171], [-6.305, 5.317, 8.171], [-1.248, 1.814, 8.173], [-5.048, 2.639, 8.168], [-1.27, 5.375, 8.173], [-2.527, 2.697, 8.163], [-3.768, 1.757, 8.171], [-6.286, 1.769, 8.21], [-0.01, 2.684, 8.213], [-3.786, 5.328, 8.208], [-2.51, 6.243, 8.214], [-4.992, 7.032, 9.432], [-5.082, 3.471, 9.429], [-1.306, 4.54, 9.435], [-1.212, 0.98, 9.435], [-7.498, 0.042, 9.443], [-2.571, 3.596, 9.444], [-6.349, 4.41, 9.451], [-3.722, 0.847, 9.448], [-6.191, 0.85, 9.485], [-3.88, 4.407, 9.483], [-0.105, 3.603, 9.494], [-2.412, 0.043, 9.493], [-7.481, 6.247, 10.578], [-2.596, 2.68, 10.579], [-3.705, 1.769, 10.592], [-6.375, 5.332, 10.592], [-4.964, 2.535, 10.634], [-5.108, 6.087, 10.631], [-1.184, 5.491, 10.646], [-1.336, 1.932, 10.644], [-5.947, 1.562, 10.734], [-4.122, 5.118, 10.733], [-0.348, 2.904, 10.752], [-2.17, 6.464, 10.751], [-5.953, 0.638, 12.732], [-4.119, 4.197, 12.732], [-0.342, 3.936, 12.756], [-2.177, 0.376, 12.756], [-0.208, 6.375, 14.155], [-2.31, 2.814, 14.156], [-5.912, 2.89, 14.22], [-4.16, 6.449, 14.22], [-0.322, 1.569, 15.477], [-2.197, 5.13, 15.477], [-5.957, 5.124, 15.682], [-4.115, 1.563, 15.681], [-2.154, 2.823, 17.012], [-0.365, 6.384, 17.013], [-6.054, 2.815, 17.08], [-4.018, 6.376, 17.08], [-0.346, 4.134, 18.487], [-5.987, 0.482, 18.414], [-4.085, 4.043, 18.413], [-2.172, 0.574, 18.487], [-2.215, 2.847, 19.909], [-0.305, 6.407, 19.908], [-5.991, 2.792, 19.874], [-4.08, 6.352, 19.874], [-0.309, 1.595, 21.368], [-5.949, 5.065, 21.295], [-4.123, 1.503, 21.295], [-2.21, 5.156, 21.369], [-2.278, 2.823, 22.703], [-0.241, 6.384, 22.703], [-5.93, 2.815, 22.769], [-4.142, 6.376, 22.77]]}}], "notes_on_the_results": {"notes": ["the search could add or remove atoms at the chemical potentials given, as if from a reservoir, and the interface energy includes what that gained; had the two crystals been their only source, with pure elements left over, the same cells would give 6.22 J/m², or less if those elements reacted in turn"]}, "run_times": ["structure search with the learned potential PET-MAD (248 atoms): 1,814 s on 16 vCPUs (AMD EPYC).", "r²SCAN relaxation in our DFT code (248 atoms): 661 s on 16 vCPUs (Intel Xeon).", "r²SCAN single point in our DFT code (248 atoms): 1,559 s on 16 vCPUs (Intel Xeon)."]}